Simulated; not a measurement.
{"property": "binding energies and charge levels of a defect pair", "host": "monoclinic ZrO₂", "formula": "ZrO2", "space_group": "P2_1/c", "defect": "Mg on a site of Zr next to N on a site of O", "symbol": "Mg_Zr–N_O", "method": "The defects' values and the gaps are calculated by DFT, and not measured. The main ones are the hybrid HSE06's, with PBE0's and r²SCAN's beside them where those were obtained. The program is the DFT code, a plane-wave PAW code, at 420 eV, with one mean-value k-point in each supercell. In every functional the cell is held at r²SCAN's lattice, and the host's sites and the distances between them are r²SCAN's. At each charge r²SCAN relaxed many starts in the small cell (sites, bonds made or broken, spins and random moves), and the best of those in the main cell. HSE06 then relaxed the best few at the charges that might be stable, with further starts where a carrier might settle on one atom. PBE0, whose gap is wider, relaxed HSE06's lowest states again. Charged cells have Kumagai and Oba's correction (Phys. Rev. B 89, 195205), by our own code, with the static permittivity. Band edges are the perfect crystal's in the same functional, a hybrid's from a coarse mesh plus r²SCAN's change to a fine one, and they aren't shifted to the measured gap. As a check of the size, r²SCAN's lowest structures were relaxed again in the large cell. There is no spin–orbit coupling, dispersion term or vibrational energy. Each run's spin is collinear and fixed. Open shells with no net spin were tried only on dangling bonds in a covalent crystal, or where some moments had turned over by themselves. Holes on separate anions were mostly tried only with parallel spins, so their net spin is undecided.", "known_error": "Against 60 measured levels of pairs, most of them in Si and none a deep one in an oxide, this method's HSE06 missed by 0.09 eV on average and by at most 0.42, so close levels or spins may be in the wrong order, and 14 of the 60 came out metastable or at or beyond a band's edge. Against 18 measured binding energies HSE06 missed by 0.21 eV on average and by at most 0.74, nearly always binding too strongly. Other functionals' values weren't checked against measurements. Levels in wide-gap oxides and nitrides are probably less sure, since they move with the share of exact exchange. The large cell moved about 95% of r²SCAN's levels and bindings by 0.09 eV or less, though it tends to move a layered host's further. Searching 61 defects again, with three times the random moves, found a lower state in HSE06 for 5 of them, by 0.2 to 0.5 eV, and at 7 of 183 stable charges.", "definitions": "The two parts are nearest neighbours of their kinds of site, except where an atom has left its site and joins them, and an interstitial lies beside its partner or on an atom beside it. A binding energy is the separate parts' energy less the pair's, so it's positive where they attract. At a fixed charge the parts share it in the cheapest way that their counted states allow, which may leave a hole (h⁺) or an electron (e⁻) to the crystal. At a given Fermi level each has its own stable charge, and electrons come and go at that level. A neutral defect is the lowest of its neutral state and its charged ones with their carriers given to the crystal, at the band's edge or self-trapped. Each charge has the lowest sites, shape and spin that were found for it, so a level may join states on unlike sites. Levels are thermodynamic. Stable charges, structures and unlabelled values are HSE06's. A level at or just beyond an edge is of a localised state, and may lie inside the real gap, above all where HSE06's is too narrow. Another functional's values are for the same charges, from its own valence band, and may lie outside its own gap. They're left out where no such state was obtained in it, or its lowest isn't counted. A state isn't counted if a carrier has over 30% of its weight spread on the far half of the atoms, so shallow, hydrogen-like levels are missing, and such a donor or acceptor shows as charged across the gap. Nor is one in which the host breaks down at an extreme charge, by joining its anions with more holes than the parts bring or by further atoms leaving their sites, though most that have a milder charge's shape do count, as do most pairs with v_O at +2. Such states weren't searched in full. A state's energy is its cell's less the perfect cell's, with its electrons exchanged at the valence band's top and no reservoir for its atoms. Its nearest atoms are in Å from its middle. An atom's moment is the spin in its share of the cell, which can be a neighbour's dangling bond's. A small v is a vacancy.", "notes_with_values_in_HSE06_unless_they_name_another_method": ["Some of these results are doubtful; see the notes after them."], "band_gap_eV": {"HSE06": 5.21, "PBE0": 5.97, "r2SCAN": 4.16}, "binding_energies": {"at_fixed_charge": [{"reaction": "Mg_Zr(0) + N_O(+5) → Mg_Zr–N_O(+5)", "binding_eV": {"HSE06": 3.12, "PBE0": 3.12, "r2SCAN": 2.97, "r2SCAN_in_the_large_cell": 2.86}}, {"reaction": "Mg_Zr(0) + N_O(+3) → Mg_Zr–N_O(+3)", "binding_eV": {"HSE06": 3.42, "PBE0": 3.41, "r2SCAN": 3.39, "r2SCAN_in_the_large_cell": 3.37}}, {"reaction": "Mg_Zr(-2) + N_O(+4) → Mg_Zr–N_O(+2)", "binding_eV": {"HSE06": 3.08, "PBE0": 3.08, "r2SCAN": 2.99, "r2SCAN_in_the_large_cell": 3.0}}, {"reaction": "Mg_Zr(-2) + N_O(+3) → Mg_Zr–N_O(+1)", "binding_eV": {"HSE06": 2.58, "PBE0": 2.58, "r2SCAN": 2.51, "r2SCAN_in_the_large_cell": 2.51}}, {"reaction": "Mg_Zr(-2) + N_O(+2) → Mg_Zr–N_O(0)", "binding_eV": {"HSE06": 1.52, "PBE0": 1.53, "r2SCAN": 1.51, "r2SCAN_in_the_large_cell": 1.51}}, {"reaction": "Mg_Zr(-2) + N_O(-1) → Mg_Zr–N_O(-3)", "binding_eV": {"HSE06": -0.61, "PBE0": -0.61, "r2SCAN": -0.61, "r2SCAN_in_the_large_cell": -0.64}}], "by_fermi_level_in_HSE06": [{"fermi_level": "the host's own trapped hole's", "reaction": "Mg_Zr(+2) + N_O(+5) + 2 e⁻ → Mg_Zr–N_O(+5)", "doubt": "Undecided, since in HSE06 it would move by -1.0 eV with the rearranged states that aren't counted.", "binding_eV": {"HSE06": 2.58}}, {"fermi_level": "mid-gap", "reaction": "Mg_Zr(-2) + N_O(-1) → Mg_Zr–N_O(-3)", "binding_eV": {"HSE06": -0.61}}, {"fermi_level": "the conduction band's bottom", "reaction": "Mg_Zr(-2) + N_O(-1) → Mg_Zr–N_O(-3)", "binding_eV": {"HSE06": -0.61}}], "between_neutral_defects_in_HSE06": {"binding_eV": {"HSE06": 2.72}, "with_their_carriers_in_the_crystal": []}, "further_apart_in_r2SCAN": {"charge": -3, "about": "Some pairings beyond nearest neighbours, on the nearest pair's kinds of site, each relaxed once at its spin, with no search. A negative energy means that it's bound more strongly.", "pairings": [{"sites_apart_Å": 3.88, "energy_above_the_nearest_pair_eV": {"r2SCAN": -0.34}}, {"sites_apart_Å": 4.05, "energy_above_the_nearest_pair_eV": {"r2SCAN": -0.28}}, {"sites_apart_Å": 4.27, "energy_above_the_nearest_pair_eV": {"r2SCAN": -0.34}}, {"sites_apart_Å": 4.4, "energy_above_the_nearest_pair_eV": {"r2SCAN": -0.38}}, {"sites_apart_Å": 4.47, "energy_above_the_nearest_pair_eV": {"r2SCAN": -0.32}}, {"sites_apart_Å": 4.52, "energy_above_the_nearest_pair_eV": {"r2SCAN": -0.27}}, {"sites_apart_Å": 4.63, "energy_above_the_nearest_pair_eV": {"r2SCAN": -0.34}}, {"sites_apart_Å": 4.94, "energy_above_the_nearest_pair_eV": {"r2SCAN": -0.36}}]}}, "stable_charges_in_HSE06": [5, 3, 2, 1, 0, -3], "charge_transition_levels": [{"transition": "(+5/+3)", "above_valence_band_eV": {"HSE06": 1.1, "PBE0": 1.48, "r2SCAN": 0.24, "r2SCAN_in_the_large_cell": 0.2}, "below_conduction_band_in_HSE06_eV": 4.11}, {"transition": "(+3/+2)", "above_valence_band_eV": {"HSE06": 1.41, "PBE0": 1.79, "r2SCAN": 0.74, "r2SCAN_in_the_large_cell": 0.73}, "below_conduction_band_in_HSE06_eV": 3.8}, {"transition": "(+2/+1)", "above_valence_band_eV": {"HSE06": 2.14, "PBE0": 2.52, "r2SCAN": 1.27, "r2SCAN_in_the_large_cell": 1.26}, "below_conduction_band_in_HSE06_eV": 3.07}, {"transition": "(+1/0)", "above_valence_band_eV": {"HSE06": 2.38, "PBE0": 2.75, "r2SCAN": 1.56, "r2SCAN_in_the_large_cell": 1.54}, "below_conduction_band_in_HSE06_eV": 2.83}, {"transition": "(0/-3)", "above_valence_band_eV": {"HSE06": 2.52, "PBE0": 2.91, "r2SCAN": 1.76, "r2SCAN_in_the_large_cell": 1.78}, "below_conduction_band_in_HSE06_eV": 2.68}], "levels_of_metastable_charges_between": [{"transition": "(+5/+4)", "above_valence_band_eV": {"HSE06": 1.83, "r2SCAN": 1.05}, "below_conduction_band_in_HSE06_eV": 3.38}, {"transition": "(+4/+3)", "above_valence_band_eV": {"HSE06": 0.37, "r2SCAN": -0.57}, "below_conduction_band_in_HSE06_eV": 4.84}, {"transition": "(0/-1)", "above_valence_band_eV": {"HSE06": 2.6, "r2SCAN": 1.81}, "below_conduction_band_in_HSE06_eV": 2.61}, {"transition": "(-1/-2)", "above_valence_band_eV": {"HSE06": 2.61, "r2SCAN": 1.78}, "below_conduction_band_in_HSE06_eV": 2.59}, {"transition": "(-2/-3)", "above_valence_band_eV": {"HSE06": 2.36, "r2SCAN": 1.69}, "below_conduction_band_in_HSE06_eV": 2.85}], "parts_alone": {"Mg_Zr": {"stable_charges_in_HSE06": [2, 1, 0, -2], "charge_transition_levels": [{"transition": "(+2/+1)", "above_valence_band_eV": {"HSE06": 0.23, "PBE0": 0.61}, "below_conduction_band_in_HSE06_eV": 4.98}, {"transition": "(+1/0)", "above_valence_band_eV": {"HSE06": 0.66, "PBE0": 1.04}, "below_conduction_band_in_HSE06_eV": 4.55}, {"transition": "(0/-2)", "above_valence_band_eV": {"HSE06": 1.36, "PBE0": 1.74, "r2SCAN": 0.57, "r2SCAN_in_the_large_cell": 0.57}, "below_conduction_band_in_HSE06_eV": 3.85}], "levels_of_metastable_charges_between": [{"transition": "(0/-1)", "above_valence_band_eV": {"HSE06": 1.71, "PBE0": 2.09, "r2SCAN": 0.77, "r2SCAN_in_the_large_cell": 0.79}, "below_conduction_band_in_HSE06_eV": 3.5}, {"transition": "(-1/-2)", "above_valence_band_eV": {"HSE06": 1.0, "PBE0": 1.39, "r2SCAN": 0.36, "r2SCAN_in_the_large_cell": 0.35}, "below_conduction_band_in_HSE06_eV": 4.2}]}, "N_O": {"stable_charges_in_HSE06": [5, 4, 2, -1], "charge_transition_levels": [{"transition": "(+5/+4)", "above_valence_band_eV": {"HSE06": 0.85, "PBE0": 1.22, "r2SCAN": 0.12, "r2SCAN_in_the_large_cell": 0.12}, "below_conduction_band_in_HSE06_eV": 4.36}, {"transition": "(+4/+2)", "above_valence_band_eV": {"HSE06": 1.48, "PBE0": 1.86, "r2SCAN": 0.67, "r2SCAN_in_the_large_cell": 0.66}, "below_conduction_band_in_HSE06_eV": 3.73}, {"transition": "(+2/-1)", "above_valence_band_eV": {"HSE06": 1.81, "PBE0": 2.2, "r2SCAN": 1.06, "r2SCAN_in_the_large_cell": 1.06}, "below_conduction_band_in_HSE06_eV": 3.4}], "levels_of_metastable_charges_between": [{"transition": "(+4/+3)", "above_valence_band_eV": {"HSE06": 1.65, "PBE0": 2.02, "r2SCAN": 0.79, "r2SCAN_in_the_large_cell": 0.78}, "below_conduction_band_in_HSE06_eV": 3.56}, {"transition": "(+3/+2)", "above_valence_band_eV": {"HSE06": 1.32, "PBE0": 1.7, "r2SCAN": 0.56, "r2SCAN_in_the_large_cell": 0.54}, "below_conduction_band_in_HSE06_eV": 3.89}, {"transition": "(+2/+1)", "above_valence_band_eV": {"HSE06": 1.93, "PBE0": 2.33, "r2SCAN": 1.24, "r2SCAN_in_the_large_cell": 1.23}, "below_conduction_band_in_HSE06_eV": 3.27}, {"transition": "(+1/0)", "above_valence_band_eV": {"HSE06": 1.98, "PBE0": 2.35, "r2SCAN": 1.06, "r2SCAN_in_the_large_cell": 1.08}, "below_conduction_band_in_HSE06_eV": 3.22}, {"transition": "(0/-1)", "above_valence_band_eV": {"HSE06": 1.52, "PBE0": 1.91, "r2SCAN": 0.86, "r2SCAN_in_the_large_cell": 0.87}, "below_conduction_band_in_HSE06_eV": 3.69}]}}, "states": [{"method": "HSE06", "charge": 5, "stable_for_fermi_levels_eV": [0.0, 1.1], "net_spin_μB": 0, "structure": "One Mg lies between the sites, with 5 O at 1.96 to 2.14 Å and 2 Zr at 2.79 to 2.87 Å. One N lies between the sites, with 3 O at 1.22 to 1.26 Å and 1 Zr at 2.73 Å. A 7-fold site of Zr is empty, 1.40 Å from the Mg and 1.37 Å from the N. A 3-fold site of O is empty, 3.16 Å from the Mg and 5.60 Å from the N. The two empty sites are 4.27 Å apart. Those two atoms are 2.73 Å apart. Of the host's other atoms, these have drawn apart: Zr–O from 2.05 to 2.87 Å.", "energy_eV": {"HSE06": 2444.883}, "of_which_Kumagai_Oba_correction_eV": 1.098, "nearest_atoms": ["Mg 0.56 -0.16 -0.28", "N -1.94 -1.02 -0.98", "O -2.15 0.13 -0.63", "O -1.89 -1.96 -0.19", "O -1.79 -1.24 -2.21", "O 0.52 1.25 1.15", "O 0.78 -1.58 -1.62", "O 0.29 -1.49 1.17", "O 0.39 1.25 -1.77", "O 2.49 0.64 -0.70", "Zr 4.14 2.75 2.14", "Zr 0.88 -0.12 2.71", "Zr 1.48 2.47 -0.26", "O 3.19 3.28 0.30", "O -4.36 -1.53 -1.53", "O 1.83 0.86 4.27", "O 2.69 4.01 2.84", "Zr -3.48 0.11 -2.92", "O 2.72 -0.97 2.75", "Zr 1.88 0.04 -2.82", "O 4.60 1.20 3.48", "O 4.98 1.13 0.88", "Zr -3.91 -3.14 -0.15"], "next_state_found": {"method": "HSE06", "higher_by_eV": {"HSE06": 0.78}, "net_spin_μB": 0, "structure": "One O lies between the sites, with 1 N at 1.22 Å, 4 O at 2.12 to 2.66 Å and 2 Zr at 2.45 to 2.47 Å. One Mg lies 0.95 Å from a 7-fold site of Zr, with 5 O at 1.92 to 2.21 Å, 1 N at 2.52 Å and 1 Zr at 2.88 Å. One N lies between the sites, with 3 O at 1.22 to 1.25 Å and 1 Mg at 2.52 Å. A 3-fold site of O is empty, 1.62 Å from the O, 4.23 Å from the Mg and 2.79 Å from the N. A 3-fold site of O is empty, 3.71 Å from the O, 2.73 Å from the Mg and 2.59 Å from the N. The two empty sites are 5.20 Å apart. Of the host's other atoms, these have drawn apart: Zr–O from 2.05 to 3.30 Å."}}, {"method": "HSE06", "charge": 4, "stable_for_fermi_levels_eV": null, "net_spin_μB": 1, "structure": "One O lies between the sites, with 1 N at 1.30 Å, 6 O at 2.19 to 2.82 Å and 2 Zr at 2.31 to 2.45 Å. One Mg lies 0.61 Å from a 7-fold site of Zr, with 6 O at 1.96 to 2.46 Å and 1 N at 2.48 Å. One N lies between the sites, with 3 O at 1.30 to 1.32 Å and 1 Mg at 2.48 Å. A 3-fold site of O is empty, 1.30 Å from the O, 4.00 Å from the Mg and 2.59 Å from the N. A 3-fold site of O is empty, 4.01 Å from the O, 2.52 Å from the Mg and 2.82 Å from the N. The two empty sites are 5.20 Å apart. Of the host's other atoms, these have drawn apart: Zr–O from 2.05 to 2.93 Å. Its largest moments, in μB, are 0.49 on N, 0.20 on O, 0.13 on O and 0.11 on O.", "energy_eV": {"HSE06": 2446.711}, "of_which_Kumagai_Oba_correction_eV": 0.74}, {"method": "HSE06", "charge": 3, "stable_for_fermi_levels_eV": [1.1, 1.41], "net_spin_μB": 0, "structure": "One Mg lies 0.63 Å from a 7-fold site of Zr, with 6 O at 1.96 to 2.28 Å. One N lies between the sites, with 2 O at 1.24 to 1.25 Å and 2 Zr at 2.86 to 2.92 Å. A 3-fold site of O is empty, 2.54 Å from the Mg and 2.84 Å from the N. Those two atoms are 2.57 Å apart.", "energy_eV": {"HSE06": 2447.083}, "of_which_Kumagai_Oba_correction_eV": 0.358, "nearest_atoms": ["Mg 1.29 0.33 0.48", "N -1.22 0.13 1.02", "O -0.57 -0.92 0.91", "O -0.83 1.00 0.20", "O 2.08 -0.98 -0.73", "O 1.43 1.73 1.87", "O 1.85 1.78 -0.83", "O 1.78 -0.91 2.07", "Zr 1.28 -2.14 -2.31", "Zr -2.03 0.69 -1.95", "O 0.27 -1.12 -3.87", "O -2.83 -0.92 -0.58", "O -3.38 -0.93 2.07", "O -0.59 1.95 -2.44", "O -1.47 2.15 2.72", "O -0.59 -2.99 -2.44", "O -0.92 -0.51 3.73", "Zr -2.65 0.61 3.46", "Zr -2.39 -2.53 0.83", "O 4.07 1.25 0.12", "O -2.51 -0.82 -3.22"], "next_state_found": {"method": "HSE06", "higher_by_eV": {"HSE06": 0.13}, "net_spin_μB": 0, "structure": "One Mg lies between the sites, with 5 O at 1.94 to 2.37 Å, 1 N at 2.06 Å and 1 Zr at 2.83 Å. One N lies between the sites, with 2 O at 1.22 to 1.25 Å and 1 Mg at 2.06 Å. A 7-fold site of Zr is empty, 1.10 Å from the Mg and 1.06 Å from the N. A 3-fold site of O is empty, 2.98 Å from the Mg and 2.04 Å from the N. The two empty sites are 2.07 Å apart. Those two atoms are 2.06 Å apart."}}, {"method": "HSE06", "charge": 2, "stable_for_fermi_levels_eV": [1.41, 2.14], "net_spin_μB": 1, "structure": "One Mg lies 0.82 Å from a 7-fold site of Zr, with 4 O at 1.94 to 2.03 Å and 1 N at 2.03 Å. One N lies between the sites, with 2 O at 1.30 to 1.35 Å, 1 Mg at 2.03 Å and 1 Zr at 2.63 Å. A 3-fold site of O is empty, 2.71 Å from the Mg and 1.69 Å from the N. Those two atoms are 2.03 Å apart. Its largest moments, in μB, are 0.55 on N, 0.21 on O and 0.13 on O.", "energy_eV": {"HSE06": 2448.492}, "of_which_Kumagai_Oba_correction_eV": 0.046, "nearest_atoms": ["Mg 1.46 -0.09 0.30", "N -0.40 -0.73 -0.19", "O -0.67 -1.66 0.68", "O -0.38 -1.22 -1.45", "O 1.47 1.30 1.65", "O 2.28 -1.45 -0.91", "O 1.86 1.34 -1.07", "O 1.82 -1.35 1.85", "O -3.10 1.29 -0.92", "Zr -2.35 2.51 0.73", "Zr -1.93 0.14 -2.15", "O -1.42 1.55 2.34", "O -0.60 1.55 -2.65", "O -2.97 -1.43 -0.81", "O -0.52 3.36 0.83", "O 4.06 0.79 -0.09", "Zr 2.97 2.41 0.62"], "next_state_found": {"method": "HSE06", "higher_by_eV": {"HSE06": 0.1}, "net_spin_μB": 1, "structure": "One Mg lies 0.56 Å from a 7-fold site of Zr, with 5 O at 1.96 to 2.13 Å and 1 N at 2.22 Å. One N lies between the sites, with 2 O at 1.34 Å, 1 Mg at 2.22 Å and 2 Zr at 2.51 to 2.73 Å. A 3-fold site of O is empty, 2.50 Å from the Mg and 1.15 Å from the N. Those two atoms are 2.22 Å apart. Of the host's other atoms, these have drawn apart: Zr–O from 2.05 to 2.85 Å. Its largest moments, in μB, are 0.57 on N, 0.19 on O and 0.15 on O."}}, {"method": "HSE06", "charge": 1, "stable_for_fermi_levels_eV": [2.14, 2.38], "net_spin_μB": 0, "structure": "One Mg lies 0.69 Å from a 7-fold site of Zr, with 4 O at 1.96 to 2.05 Å and 1 N at 1.99 Å. One N lies between the sites, with 2 O at 1.41 to 1.44 Å, 1 Mg at 1.99 Å and 1 Zr at 2.31 Å. A 3-fold site of O is empty, 2.60 Å from the Mg and 1.48 Å from the N. Those two atoms are 1.99 Å apart.", "energy_eV": {"HSE06": 2450.631}, "of_which_Kumagai_Oba_correction_eV": -0.064, "nearest_atoms": ["Mg 1.42 -0.17 0.31", "N -0.44 -0.60 -0.24", "O -0.70 -1.60 0.71", "O -0.21 -1.23 -1.52", "O 1.55 1.24 1.68", "O 2.39 -1.49 -0.86", "O 1.90 -1.40 1.87", "O 1.96 1.29 -1.03", "Zr -1.77 0.02 -2.03", "Zr -2.27 2.43 0.74", "O -3.05 1.24 -0.88", "O -1.34 1.50 2.38", "O -0.51 1.52 -2.61", "O -2.93 -1.50 -0.80", "O -0.43 3.30 0.85", "O 4.19 0.77 -0.08", "Zr 3.05 2.33 0.64"], "next_state_found": {"method": "HSE06", "higher_by_eV": {"HSE06": 0.13}, "net_spin_μB": 2, "structure": "One O lies between the sites, with 1 N at 1.23 Å, 1 Mg at 2.12 Å, 7 O at 2.61 to 3.00 Å and 3 Zr at 2.91 to 3.14 Å. One Mg lies 0.45 Å from a 7-fold site of Zr, with 6 O at 2.01 to 2.24 Å and 1 N at 2.38 Å. One N lies 0.53 Å from a 3-fold site of O, with 1 O at 1.23 Å, 2 Zr at 2.30 to 2.54 Å and 1 Mg at 2.38 Å. A 3-fold site of O is empty, 1.24 Å from the O, 2.38 Å from the Mg and 2.39 Å from the N. Its largest moments, in μB, are 1.19 on N and 0.59 on O."}}, {"method": "HSE06", "charge": 0, "stable_for_fermi_levels_eV": [2.38, 2.52], "net_spin_μB": 1, "structure": "One Mg lies on a 7-fold site of Zr, with 6 O at 2.01 to 2.30 Å and 1 N at 2.39 Å. One N lies 0.74 Å from a 3-fold site of O, with 1 O at 1.36 Å, 2 Zr at 2.24 to 2.27 Å and 1 Mg at 2.39 Å. Those two atoms are 2.39 Å apart. Of the host's other atoms, these have drawn apart: O–Zr from 2.16 to 3.09 Å. Its largest moments, in μB, are 0.70 on N and 0.19 on O.", "energy_eV": {"HSE06": 2453.011}, "of_which_Kumagai_Oba_correction_eV": 0, "nearest_atoms": ["Mg 0.60 0.70 0.76", "N -0.60 -0.70 -0.76", "O -0.66 -1.04 0.55", "O 1.23 1.99 2.17", "O -1.21 1.61 0.35", "O 1.64 2.04 -0.53", "Zr 1.00 -1.78 -1.89", "Zr -2.04 0.92 -1.42", "O 2.04 -0.67 -0.35", "O 1.52 -0.64 2.38", "O -3.21 -0.69 -0.26", "O -0.75 -2.92 -2.25", "O 0.08 -0.91 -3.62", "O -2.69 -0.60 -2.87"], "next_state_found": {"method": "HSE06", "higher_by_eV": {"HSE06": 0.18}, "net_spin_μB": 1, "structure": "One N lies 0.83 Å from a 3-fold site of O, with 1 O at 1.39 Å, 1 Mg at 2.10 Å and 1 Zr at 2.26 Å. One Mg lies on a 7-fold site of Zr, with 6 O at 2.02 to 2.39 Å and 1 N at 2.10 Å. Those two atoms are 2.10 Å apart. Its largest moments, in μB, are 0.79 on N and 0.11 on O."}}, {"method": "HSE06", "charge": -1, "stable_for_fermi_levels_eV": null, "net_spin_μB": 0, "structure": "One Mg lies on a 7-fold site of Zr, with 6 O at 2.05 to 2.40 Å. One N lies between the sites, with 1 O at 1.48 Å and 3 Zr at 2.14 to 2.39 Å. A 3-fold site of O is empty, 2.34 Å from the Mg and 1.35 Å from the N. Those two atoms are 3.49 Å apart.", "energy_eV": {"HSE06": 2455.613}, "of_which_Kumagai_Oba_correction_eV": 0.194}, {"method": "HSE06", "charge": -2, "stable_for_fermi_levels_eV": null, "net_spin_μB": 1, "structure": "One Mg lies on a 7-fold site of Zr, with 6 O at 2.00 to 2.25 Å. One N lies on a 4-fold site of O, with 3 Zr at 2.13 to 2.19 Å, 4 O at 2.63 to 2.74 Å and 1 Mg at 2.66 Å. Those two atoms are 2.66 Å apart. Its largest moments, in μB, are 0.82 on N.", "energy_eV": {"HSE06": 2458.226}, "of_which_Kumagai_Oba_correction_eV": 0.573}, {"method": "HSE06", "charge": -3, "stable_for_fermi_levels_eV": [2.52, 5.21], "net_spin_μB": 0, "structure": "One Mg lies on a 7-fold site of Zr, with 6 O at 2.03 to 2.57 Å and 1 N at 2.24 Å. One N lies on a 4-fold site of O, with 3 Zr at 2.06 to 2.12 Å, 1 Mg at 2.24 Å and 2 O at 2.59 to 2.62 Å. Those two atoms are 2.24 Å apart.", "energy_eV": {"HSE06": 2460.582}, "of_which_Kumagai_Oba_correction_eV": 1.064, "nearest_atoms": ["Mg -0.60 -0.76 0.56", "N 0.60 0.76 -0.56", "O -2.34 0.27 0.34", "Zr -0.08 2.16 -1.91", "Zr 2.05 -0.39 -1.48", "Zr 1.63 1.69 1.05", "O -1.71 -2.37 1.41", "O -1.35 -1.57 -1.29", "O 0.13 0.64 2.16", "O 1.07 -2.04 -0.36", "O 0.70 -1.99 2.41", "O 2.97 0.28 0.35", "O 1.04 3.34 -0.30", "O 0.99 0.63 -3.24", "O -1.84 1.09 -2.29"], "next_state_found": {"method": "HSE06", "higher_by_eV": {"HSE06": 0.06}, "net_spin_μB": 0, "structure": "One Mg lies on a 7-fold site of Zr, with 6 O at 2.03 to 2.59 Å and 1 N at 2.21 Å. One N lies on a 4-fold site of O, with 3 Zr at 2.07 to 2.13 Å, 1 Mg at 2.21 Å and 2 O at 2.57 to 2.68 Å. Those two atoms are 2.21 Å apart."}}], "search": {"charges_tried": [-5, -4, -3, -2, -1, 0, 1, 2, 3, 4, 5, 6, 7], "r2SCAN_relaxations_in_the_small_cell": 838, "r2SCAN_relaxations_in_the_main_cell": 84, "HSE06_relaxations": 48}, "host_crystal": {"lattice": "relaxed in r²SCAN", "primitive_cell_Å": ["5.1540 0.0000 -0.0098", "0.0000 5.2256 0.0000", "-0.8618 0.0000 5.2606"], "atoms_Å": ["Zr 0.9036 0.2201 1.5249", "Zr 3.3885 5.0055 3.7259", "Zr 3.8195 2.8328 1.0956", "Zr 0.4727 2.3927 4.1552", "O -0.1904 3.8812 2.7459", "O 4.4826 1.3444 2.5049", "O 4.0516 1.2684 5.1352", "O 0.2405 3.9572 0.1156", "O 1.6574 0.8734 3.4432", "O 2.6348 4.3522 1.8076", "O 2.2039 3.4861 4.4379", "O 2.0883 1.7394 0.8129"], "static_permittivity_in_r2SCAN_xx_yy_zz": [22.5, 21.0, 16.8], "supercells": {"small": {"atoms": 72, "nearest_image_Å": 9.6}, "main": {"atoms": 144, "nearest_image_Å": 12.5, "matrix": [[-1, -2, -1], [1, -2, 1], [-2, 1, 1]], "k_point": [0.23, -0.23, 0.208]}, "large": {"atoms": 288, "nearest_image_Å": 16}}}, "notes_on_the_results": {"notes_with_values_in_HSE06_unless_they_name_another_method": ["Mg_Zr–N_O(+5) has rearranged so that its parts' sites are 4.27 Å apart, against 2.05 Å for the nearest such sites, so its binding and levels aren't those of a plain pair on nearest sites. One on neighbouring sites was 0.78 eV higher.", "Mg_Zr–N_O(+5) fits a point charge poorly, so its correction may be off by 0.3 eV, by a rough estimate.", "Mg_Zr(+2) has more bonds between the host's anions than at -2, so its further holes may be held by the rearranged host as much as by the defect.", "Mg_Zr(+1) has more bonds between the host's anions than at -2, so its further holes may be held by the rearranged host as much as by the defect.", "Mg_Zr(+1) has a state in which atoms of the host have joined or left their sites to take the further holes, which isn't counted. It would lie under the less positive charges for a Fermi level below 0.91 eV. The state that is given lies 0.25 eV above it.", "Mg_Zr(+2) has a state in which atoms of the host have joined or left their sites to take the further holes, which isn't counted. It would lie under the less positive charges for a Fermi level below 0.95 eV. The state that is given lies 1.01 eV above it.", "N_O(+3) has another spin within 0.1 eV, so its spin is undecided.", "N_O(+3) has more of the host's atoms off their sites than at -1, so its further carriers may be held by the rearranged host as much as by the defect.", "In HSE06 the host traps a hole by itself, 0.17 eV from the band's edge, so a further one that a defect holds no more than 0.05 eV deeper isn't counted."]}, "run_times": ["search of many r²SCAN relaxations, four at a time, in the small cell, 16 runs (72 atoms): 566 to 2,427 s each on 16 vCPUs (AMD EPYC).", "r²SCAN relaxation, in the main cell, 93 runs: 39 to 397 s each on 8 vCPUs (AMD EPYC, Intel Xeon).", "HSE06 band edges, in the primitive cell (12 atoms): 15 s on 32 vCPUs (AMD EPYC).", "r²SCAN band edges, in the primitive cell, 2 runs (12 atoms): 4 to 33 s each on 32 vCPUs (AMD EPYC).", "HSE06 relaxation, in the main cell, 49 runs: 6 to 26 s each on one H100.", "r²SCAN relaxation, in the large cell, 7 runs: 4 to 10 s each on one H100.", "PBE0 relaxation, in the main cell, 7 runs: 5 to 12 s each on one H100.", "PBE0 band edges, in the primitive cell (12 atoms): 13 s on 32 vCPUs (AMD EPYC)."]}